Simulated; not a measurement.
{"formula": "CuWO4", "space_group": "P-1", "property": "lattice thermal conductivity", "of": {"temperature_K": 300}, "method": {"name": "the phonons' Boltzmann equation with three-phonon, four-phonon and isotope scattering but none by spins, and wave-like tunnelling between branches, on forces from r²SCAN", "program": "The DFT code, phono3py 4.13 and FourPhonon 1.3, with our own scripts for the force constants", "known_error": "In our test of r²SCAN near 300 K on 44 crystals that are bonded in three dimensions, it lay typically 13% above single crystals' measured values and 50% above polycrystals', and one in ten was off by a factor of 2. None of those was a metal or a magnet, or held hydrogen."}, "notes": ["The conductivity is a mean over directions, for the perfect lattice as it is at 0 K, whether or not that survives to this temperature.", "The force constants were fitted to the forces in 70 randomly displaced supercells, with Born charges found by perturbation theory with PBEsol+U, on the crystal as relaxed in that.", "The forces are those of its antiferromagnetic order at 0 K. Heat that the spins carry is left out, and so is their scattering of phonons. In our test at 300 K, MnF₂, MnO and MnTe, and NiO and Fe₂O₃ with a U, came out at 0.7 to 1.4 times their measured conductivities, but Cr₂O₃ at 3.4 times.", "The strongest bonds set the cubic forces' share, which says little of a loosely held atom.", "The carriers' medians are weighted by the heat that each mode carries, and that of the free path needn't be the product of the other two. These medians follow whichever modes still carry the heat, so more scattering can raise them.", "The carriers' speed along a direction is only its part that way, and the figures that name no direction are of the mean.", "Branches are counted from the lowest at each wavevector.", "The phonons' mesh has 729 wavevectors, and a listed mode's share of the heat is that of all its equivalent wavevectors together. The modes nearest Γ also stand for the longer waves that the mesh misses, so their shares, and those of the lowest frequencies, depend on the mesh.", "Tunnelling between branches is in the conductivity, and is left out of the shares of the heat and of the medians. Tunnelling isn't calculated again for any figure in grains, with one isotope or without four-phonon scattering.", "The grains' walls are taken to scatter every phonon.", "The heat capacity and the diffusivity too are the vibrations' alone.", "Wavevectors q are in the reciprocal axes of the conventional cell.", "The values leave out spin–orbit coupling.", "The remaining notes are on the crystal's structure and ground state.", "r²SCAN can choose the wrong magnetic order, or give one to a crystal that really has none."], "caution": "The crystal's structure or ground state is in some doubt; see the notes after the results.", "structure": {"cell": {"a": 4.721, "b": 4.873, "c": 5.872, "alpha": 87.89, "beta": 82.12, "gamma": 87.03}, "sites": [["Cu", "2i", 0.0066, 0.2471, 0.3448], ["W", "2i", 0.4779, 0.2551, 0.8278], ["O", "2i", 0.2348, 0.9038, 0.3806], ["O", "2i", 0.249, 0.4298, 0.6492], ["O", "2i", 0.2836, 0.9482, 0.9104], ["O", "2i", 0.2852, 0.4295, 0.1202]], "relaxed_in": "r²SCAN", "starting_structure": "a measured one from the Crystallography Open Database"}, "values": {"conductivity_W_per_m_K": 7.1, "conductivity_by_axis_W_per_m_K": {"a": 6.0, "b": 9.3, "c": 5.2}, "principal_conductivities_W_per_m_K": [3.1, 8.0, 10], "isotopically_pure_conductivity_W_per_m_K": 7.2, "conductivity_in_100_nm_grains_W_per_m_K": 4.8, "lattice_thermal_diffusivity_mm2_per_s": 2.6, "isochoric_heat_capacity_MJ_per_m3_K": 2.76, "heat_carriers": {"median_free_path_nm": 38, "median_speed_km_per_s": 2.5, "median_lifetime_ps": 12, "percent_of_heat_capacity_that_carries_half_the_heat": 0.96}, "heat_carriers_along_the_best_direction": {"median_speed_km_per_s": 2.1, "median_lifetime_ps": 11, "percent_of_heat_capacity_that_carries_half_the_heat": 0.74}, "heat_carriers_along_the_worst_direction": {"median_speed_km_per_s": 1.2, "median_lifetime_ps": 12, "percent_of_heat_capacity_that_carries_half_the_heat": 0.79}, "frequency_below_which_heat_is_carried_cm-1": {"50%": 62, "90%": 257}, "percent_of_heat_by_frequency_cm-1": {"0 to 50": 39, "50 to 100": 35, "100 to 150": 8, "150 to 200": 5, "200 to 250": 3, "250 to 300": 4, "300 to 350": 2, "over 350": 4}, "percent_of_heat_by_branch": {"1": 20, "2": 27, "3": 26, "4": 2, "5": 2, "6": 2, "7 to 36": 20}, "modes_that_carry_the_most_heat": [{"branch": 3, "at": "q = (1/9, 0, 0)", "equivalent_wavevectors": 2, "frequency_cm-1": 44, "speed_km_per_s": 5.8, "lifetime_ps": 38, "percent_of_heat": 3.3}, {"branch": 3, "at": "q = (0, 1/9, 0)", "equivalent_wavevectors": 2, "frequency_cm-1": 48, "speed_km_per_s": 6.3, "lifetime_ps": 33, "percent_of_heat": 3.2}, {"branch": 3, "at": "q = (0, 0, 1/9)", "equivalent_wavevectors": 2, "frequency_cm-1": 33, "speed_km_per_s": 5.7, "lifetime_ps": 38, "percent_of_heat": 2.3}, {"branch": 2, "at": "q = (0, 1/9, 0)", "equivalent_wavevectors": 2, "frequency_cm-1": 24, "speed_km_per_s": 3.3, "lifetime_ps": 76, "percent_of_heat": 2.0}, {"branch": 2, "at": "q = (0, 0, 1/9)", "equivalent_wavevectors": 2, "frequency_cm-1": 19, "speed_km_per_s": 3.1, "lifetime_ps": 96, "percent_of_heat": 1.7}, {"branch": 3, "at": "q = (0, 1/9, 1/9)", "equivalent_wavevectors": 2, "frequency_cm-1": 52, "speed_km_per_s": 5.7, "lifetime_ps": 26, "percent_of_heat": 1.6}, {"branch": 2, "at": "q = (1/9, 0, 0)", "equivalent_wavevectors": 2, "frequency_cm-1": 25, "speed_km_per_s": 3.2, "lifetime_ps": 60, "percent_of_heat": 1.6}, {"branch": 1, "at": "q = (0, 1/9, 0)", "equivalent_wavevectors": 2, "frequency_cm-1": 21, "speed_km_per_s": 2.8, "lifetime_ps": 78, "percent_of_heat": 1.5}], "heat_capacity_weighted_anharmonic_linewidth_percent_of_frequency": 1.6, "cubic_forces_at_classical_thermal_displacements_percent_of_harmonic": 14, "four_phonon_percent_of_heat_carrying_phonons_scattering": 12, "tunnelling_percent_of_conductivity": 4}, "ground_state": {"method": "r²SCAN", "program": "dft", "energy_above_hull_meV_per_atom": 4, "magnetic_order": "antiferromagnetic"}, "notes_on_the_results": {"notes": ["The direction of the lowest principal value lies 40° from c.", "The conductivity would be 16% higher without four-phonon scattering, and 1% lower in the relaxation-time approximation.", "Our own correction for the longest sound waves, which phono3py's mesh samples poorly, gives 13% of the conductivity.", "A separate calculation of its harmonic spectrum, by frozen waves, found no imaginary mode at its own wavevectors.", "The remaining notes are on the crystal's structure and ground state.", "Without a U, the gap in r²SCAN of a compound with moments on an open d shell can be several times too narrow."]}, "run_times": {"this_property": ["Drawing of randomly displaced supercells: 3 s on 4 vCPUs (Intel Xeon).", "r²SCAN single point, 74 runs (spin-polarised): from 57 s (72 atoms, 8 k-points) to 11 min (120 atoms, 2×2×2 k-mesh) on 16 vCPUs, summing to 4.3 h.", "PBEsol+U single point, 4 runs (24 atoms, spin-polarised): from 13 s (24 k-points, light settings) to 38 s (36 k-points) on 4 vCPUs (AMD EPYC), summing to 97 s.", "PBEsol+U single point (24 atoms, 150 k-points, spin-polarised): 19 s on 16 vCPUs (AMD EPYC).", "PBEsol+U search for the lowest filling of the orbitals, 2 runs (24 atoms, 12 k-points, spin-polarised, light settings): 12 to 32 s each on 4 vCPUs (AMD EPYC).", "PBEsol+U relaxation (24 atoms, 36 k-points, spin-polarised, 10 steps): 44 s on 16 vCPUs (AMD EPYC).", "PBEsol+U single point with band energies, 3 runs (24 atoms, 150 k-points, spin-polarised): from 22 s (bands at 53 k-points) to 41 s (bands at 156 k-points) on 16 vCPUs (AMD EPYC), summing to 87 s.", "PBEsol+U DFPT permittivity and Born charges with their ground state (24 atoms, 60 k-points, 144-point k-mesh for the field's response in a reduced basis, spin-polarised): 4.5 min on 16 vCPUs (AMD EPYC).", "phono3py and FourPhonon, phonon Boltzmann transport with three-phonon scattering and randomly sampled four-phonon processes, after a fit of force constants to given forces (12 atoms, 729 three-phonon q-points): 12 min on 16 vCPUs (AMD EPYC).", "Together these used 75 vCPU-hours."]}}